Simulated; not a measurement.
{"formula": "Gd2Mn3Sb4S12", "space_group": "P-1", "property": "relaxed structure and formation energy", "method": {"name": "r²SCAN", "program": "dft", "known_error": "On compounds other than oxides and halides in our tests, it missed measured formation enthalpies by 0.06 eV per atom and volumes by 1.6% on average. Its competing phases and elements may have used any of our builds. Put on one zero, their energies agreed within 0.13 meV per atom in nine of ten, but about one magnetic run in fifty ended in another state."}, "notes": ["A learned potential took the relaxation's first steps, and DFT finished it. No distortion of lower symmetry was looked for, except any that an order of spins or orbitals brings, so the crystal may be unstable against one.", "The values with spin–orbit coupling rest on a further run, with no atom moved and the spins started along c. All the others leave it out.", "The hull is built from a list of measured and predicted phases of these elements, in the same method. Most of those were relaxed by a learned potential and then loosely by DFT, which in a few left the potential's cell as it was.", "In our tests the cohesive energies of 22 transition metals missed by 0.4 eV per atom on average, and a compound carries its elements' errors in proportion.", "A label such as Mn1 counts that element's sites, in the structure's order.", "A non-collinear magnetic order, of which none was calculated, may be lower.", "Its gap is called direct or indirect in the zone of the magnetic cell, which is twice as large as the crystal's primitive cell and folds its bands.", "r²SCAN can choose the wrong magnetic order, or give one to a crystal that really has none."], "caution": "Some of these results are doubtful; see the notes after them.", "structure": {"cell": {"a": 3.862, "b": 10.185, "c": 12.117, "alpha": 93.62, "beta": 98.57, "gamma": 100.64}, "sites": [["Gd", "2i", 0.1138, 0.3468, 0.8625], ["Mn", "1a", 0, 0, 0], ["Mn", "2i", 0.2226, 0.9935, 0.3819], ["Sb", "2i", 0.2822, 0.7343, 0.8205], ["Sb", "2i", 0.4873, 0.3355, 0.5529], ["S", "2i", 0.0819, 0.4714, 0.6542], ["S", "2i", 0.1379, 0.0859, 0.1962], ["S", "2i", 0.1863, 0.8616, 0.544], ["S", "2i", 0.2685, 0.4446, 0.1008], ["S", "2i", 0.4173, 0.8174, 0.0249], ["S", "2i", 0.479, 0.198, 0.7136]], "relaxed_in": "r²SCAN", "before_relaxation": {"source": "a measured one from the Crystallography Open Database", "space_group": "C2/m", "cell": {"a": 19.967, "b": 3.88, "c": 14.901, "beta": 126.7}, "sites": [["Gd", "4i", 0.2415, 0, 0.135], ["Mn", "2a", 0, 0, 0], ["Mn", "4i", 0.199, 0, 0.3787], ["Sb", "4i", 0.1064, 0, 0.5515], ["Sb", "4i", 0.4617, 0, 0.1846], ["S", "4i", 0.056, 0, 0.1963], ["S", "4i", 0.1716, 0, 0.8971], ["S", "4i", 0.2558, 0, 0.7096], ["S", "4i", 0.347, 0, 0.5497], ["S", "4i", 0.3952, 0, 0.9752], ["S", "4i", 0.4101, 0, 0.346]]}}, "values": {"formation_energy_eV_per_atom": -1.012, "energy_above_hull_meV_per_atom": 14, "cohesive_energy_eV_per_atom": 4.03, "band_gap_eV": 1.23, "gap_is_direct": false, "least_direct_gap_eV": 1.46, "density_g_per_cm3": 4.87, "volume_Å3_per_atom": 21.96, "magnetic_order": "antiferromagnetic", "kind_of_order_is_decided_in_this_method": true, "net_moment_μB_per_formula_unit": 0.0, "formation_energy_with_spin_orbit_eV_per_atom": -1.006, "band_gap_with_spin_orbit_eV": 1.2, "dimensions_of_bonding": 3, "is_polar": false, "nearest_neighbours_Å": {"Mn–S": 2.43, "Sb–S": 2.47, "Gd–S": 2.85}, "neighbours": {"Gd": "8 S at 2.85 to 2.96 Å", "Mn1": "6 S (2 at 2.43, 2 at 2.68 and 2 at 2.71 Å) [MnS₆ octahedron, uneven bonds, angles 85 to 95°]", "Mn2": "6 S (5 at 2.45 to 2.72 and 1 at 3.05 Å) [MnS₆ octahedron, uneven bonds, angles 83 to 100°]", "Sb1": "6 S at 2.51 to 3.15 Å [1 more S at 3.66 Å]", "Sb2": "5 S at 2.47 to 3.01 Å", "S1": "3 Sb (1 at 2.54, 1 at 2.65 and 1 at 3.15 Å) and 1 Gd at 2.89 Å", "S2": "2 Mn at 2.43 and 2.49 Å and 2 Sb at 2.66 Å", "S3": "3 Mn (1 at 2.45, 1 at 2.48 and 1 at 2.57 Å) and 2 Sb at 2.84 and 3.01 Å", "S4": "3 Gd (2 at 2.85 and 1 at 2.93 Å) and 2 Sb at 2.85 Å", "S5": "1 Sb at 2.51 Å, 2 Mn at 2.68 and 2.71 Å and 2 Gd at 2.93 and 2.95 Å", "S6": "1 Sb at 2.47 Å, 2 Mn at 2.72 and 3.05 Å and 2 Gd at 2.92 and 2.96 Å"}, "shortest_distances_of_other_pairs_Å": {"Mn–Mn": 3.29, "Sb–Sb": 3.65, "Mn–Sb": 3.78, "Gd–Gd": 3.86, "Gd–Sb": 3.96, "Gd–Mn": 3.98}, "lowest_mixture_of_other_formulas": [{"formula": "Sb2S3", "space_group": "Pnma", "share_of_atoms": 0.476, "formation_energy_eV_per_atom": -0.304, "structure_is_from": "the Materials Project"}, {"formula": "MnS", "space_group": "F-43m", "share_of_atoms": 0.286, "formation_energy_eV_per_atom": -1.12, "structure_is_from": "the Materials Project"}, {"formula": "Gd2S3", "space_group": "Pnma", "share_of_atoms": 0.238, "formation_energy_eV_per_atom": -2.356, "structure_is_from": "the Materials Project"}], "energy_above_that_mixture_meV_per_atom": 14}, "measured": ["Measured at an unlisted temperature, in space group C2/m: a = 19.967 Å, b = 3.880 Å, c = 14.901 Å and β = 126.70° (Zhao et al., Inorganic Chemistry, 2010; COD 4316010). The relaxed volume is 0.3% smaller. The relaxed crystal is less symmetric than the measured one: its cell's shape differs by strains of up to 0.8%, and its atoms are displaced by up to 0.19 Å.", "Measured on Gd2Mn3Sb4S12 (C2/m): volume 22.04 Å³/atom (293 K, diffraction)."], "notes_on_the_results": {"notes": ["The crystal's relaxation began in space group C2/m with 21 atoms in the primitive cell, and didn't keep that symmetry.", "Through its 8 S, Gd shares faces with 2 Gd and 1 Sb, edges with 2 Gd, 2 Mn and 4 Sb, and corners with 4 Mn and 2 Sb. Through its 6 S, Mn1 shares edges with 2 Gd, 2 Mn and 4 Sb, and corners with 4 Gd and 2 Mn (Mn–S–Mn 138°). Through its 6 S, Mn2 shares edges with 1 Gd, 4 Mn and 3 Sb, and corners with 2 Gd, 1 Mn (Mn–S–Mn 138°) and 4 Sb. Through its 6 S, Sb1 shares a face with 1 Gd, edges with 2 Gd, 2 Mn and 2 Sb, and corners with 2 Gd, 2 Mn and 2 Sb (Sb–S–Sb 131 to 132°). Through its 5 S, Sb2 shares edges with 2 Gd, 3 Mn and 2 Sb, and corners with 2 Mn and 2 Sb (Sb–S–Sb 131 to 132°).", "The formation energy is relative to ferromagnetic hcp Gd, antiferromagnetic δ-Mn (lower in r²SCAN than its usual form), rhombohedral Sb and orthorhombic S₈.", "The MnS in the mixture lies 45 meV per atom below its usual form, which is in space group Fm-3m (COD 9008675).", "Another structure of this formula, a measured one (COD 4316010) in space group C2/m, lies 1 meV per atom above the crystal, which counts as a tie, and has nearly the same volume.", "Without a U, the gap in r²SCAN of a compound with moments on an open d shell can be several times too narrow."]}, "run_times": {"relaxation_and_ground_state": ["The learned potential PET-OMat, first guess at the structure, which DFT may not use (21 atoms): 11 s on 4 vCPUs (AMD EPYC).", "r²SCAN single point (21 atoms, 24 k-points, spin-polarised): 29 s on 4 vCPUs (AMD EPYC).", "r²SCAN single point, 30 runs (spin-polarised): from 10 s (21 atoms, 48 k-points, light settings) to 46 s (42 atoms, 48 k-points) on 16 vCPUs (AMD EPYC), summing to 13 min.", "r²SCAN relaxation, 3 runs (spin-polarised): from 32 s (21 atoms, 48 k-points, 7 steps) to 99 s (42 atoms, 12 k-points, 11 steps) on 16 vCPUs (AMD EPYC), summing to 2.8 min.", "r²SCAN single point with band energies, 4 runs (42 atoms, spin-polarised): from 36 s (12 k-points, bands at 14 k-points) to 2.9 min (48 k-points, bands at 67 k-points) on 16 vCPUs (AMD EPYC), summing to 6.7 min.", "r²SCAN+SOC single point with band energies (42 atoms, 12 k-points, bands at 14 k-points): 19 min on 16 vCPUs (AMD EPYC).", "Together these used 11 vCPU-hours."]}}